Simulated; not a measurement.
{"step": "Al(CH3CH(CH2)CH3)2(dmap)* → Al(CH3CH(CH2)CH3)(dmap)* + CH3CH(CH2)CH3*", "abbreviations": {"CH3CH(CH2)CH3": "isobutyl, C4H9", "dmap": "1-dimethylamino-2-propoxide, C5H12NO"}, "face": "θ-CuAl₂(101)", "about": "Part of a network of reactions for the thermal atomic layer deposition of CuAl2 on itself. The slab was cut from the crystal at rev-vdW-DF2's lattice (a = 6.044, c = 4.870 Å), and is 6.3 Å thick, with its lowest 42% of atoms held and Al and Cu outermost. In rev-vdW-DF2 its surface energy is 20% above that of the lowest face that was tried, (001), at chemical potentials midway between those of the film's equilibria with its two neighbouring solids. In rev-vdW-DF2's tests of this slab with Cl, CO and an adatom, a finer k-mesh than the energies' moved an energy of adsorption by up to 0.03 eV (2.5%), a wider cell (where the site was the same) by 0.01 eV (1.1%), and more held layers by 0.11 eV (10.4%), where the percentages are of those energies' mean size. By rev-vdW-DF2's static energies this ending would take up more Al even at the film's Al-poor limit, so a lone fragment here binds to a face that would probably be partly covered. The film is taken to be this form of the crystal, though it may grow in another, or be amorphous.", "method": "Plane-wave PAW DFT in our DFT code. rev-vdW-DF2 made the structures and vibrations, from starts that learned potentials proposed, and r²SCAN+rVV10, optB88-vdW and RPBE are single points on those structures. optB88-vdW is close kin to rev-vdW-DF2, so their agreement shows little, and RPBE has no dispersion, so it binds large fragments too weakly. A star marks what is adsorbed. Each fragment is alone in its cell on a clean face, where a film that grows is crowded and rough. Energies are electronic, with no zero-point energy unless they say so. The slab is Al64Cu32, with its lowest 40 atoms held, in a cell of 1.88 nm² by 25 Å, with a dipole correction. Its k-mesh is 2×2 shifted for structures and 2×2 shifted for energies, which are extrapolated from a Gaussian smearing of 0.2 eV. Each energy had a search for lower electronic states. rev-vdW-DF2's also tested for a magnet, and the other methods have spin only where it found one. Wavenumbers are with the slab held still, so by the reduced mass the stretch of a bond to one of its atoms is too low, by up to about half where that atom is much the lighter. Reactants and products are each at their lowest found, and apart, from runs that aren't among those timed here. Free molecules and solids were relaxed in rev-vdW-DF2 too, in cells and meshes of their own, and each method has one cutoff for them and the slab. Atoms count as bonded within 1.22 times the sum of their covalent radii plus 0.1 Å, and hollows of different stacking aren't told apart.", "search": "The learned potential PET-MAD began 18 scans and 40 guesses with the bonds half made, and refined the lowest, which it also tried at 24 other places. Another learned potential climbed from 32 copies of the lowest tops. DFT tried 4 of the lowest paths, and a lower one may exist. Moves between sites and conformers are taken to be faster than the step. One calculator jumped between all these structures, which is the likely cause of any warning on its trajectory's energy.", "known_errors": ["Against 15 barriers of small molecules on Ru, Rh, Ir and NiAl, derived from measurements (three are those of functionals that match molecular beams, one of them RPBE), the mean absolute error was 0.41 eV (46% of the mean size) in rev-vdW-DF2, 0.50 (55%) in r²SCAN+rVV10, 0.35 (39%) in optB88-vdW and 0.16 (18%) in RPBE. On average rev-vdW-DF2 put the 7 from the gas 0.56 eV (77%) too low, the 5 splittings on the surface 0.29 eV (31%) too low and the 3 recombinations 0.28 eV (22%) too high. In rev-vdW-DF2, 29 differences between them of over 0.2 eV (0.87 on average) were 58% off, and 86% had the right sign. So rev-vdW-DF2 missed our pass mark (0.2 eV and 25%, with differences under 50% off and 85% right in sign). RPBE met it. Trends between faces are barely tested. No measured case had a halogen, a precursor or a large ligand, or was on Mo or a silicide.", "In all 26 whole reactions that were checked against tabulated enthalpies (of metal halides, carbonyls and RuO₄), all four methods put the way from the gaseous precursor to the film too far uphill, by a mean 1.6 to 1.9 eV a molecule (47% to 57% of the mean size). Their spread doesn't show this error, and how it's shared among the steps is unknown.", "A random 162 steps were searched again on PET-MAD alone, about three times as hard and from another seed. In rev-vdW-DF2 its top was over 0.1 eV lower (about 14% of a typical barrier) in 24, and that much higher in 11. Only 10 of the lower ones were converged saddles that lead to the products, and those were at most 0.5 eV lower.", "As a test of the program alone, VASP made r²SCAN+rVV10 single points on the same structures for 1099 steps of smaller fragments without spin. Its barriers differed from our DFT code's by a mean 0.004 eV (0.6% of their mean size), and by at most 0.03."], "outcome": "The top is a saddle that was converged on DFT's forces, with a negative curvature along its mode. DFT relaxations from its two sides gave the structures before and after it. Those could stop at 0.05 eV/Å, so either may be a shelf and no true minimum.", "top_above_the_reactants_eV": {"rev-vdW-DF2": 0.87, "r²SCAN+rVV10": 0.83, "optB88-vdW": 0.98, "RPBE": 1.14, "range": "0.31 eV, 32% of their mean size (0.15 eV without RPBE)"}, "top_above_the_free_molecule_eV": {"rev-vdW-DF2": -0.82, "r²SCAN+rVV10": -1.07, "optB88-vdW": -0.94, "RPBE": 1.21, "range": "2.28 eV, 226% of their mean size (0.25 eV without RPBE)", "signs": "differ, but only by RPBE's"}, "reaction_energy_eV": {"rev-vdW-DF2": -0.43, "r²SCAN+rVV10": -0.67, "optB88-vdW": -0.31, "RPBE": -0.5, "range": "0.36 eV, 75% of their mean size (0.36 eV without RPBE)", "signs": "agree"}, "rates": {"about": "By transition-state theory, at kT/h over the highest in free energy of the top and the two sides, with no tunnelling, diffusion or count of equivalent paths. Where two fragments meet, a constant is per site, and is to be multiplied by both coverages. The adsorbate's atoms vibrate harmonically on a rigid slab, with imaginary modes and those under 50 cm⁻¹ raised to that, which understates the entropy of what is loosely bound.", "°C": [200, 300, 400], "forward": {"rev-vdW-DF2_zero_point_change_to_the_top_eV": -0.04, "rev-vdW-DF2_prefactor_over_the_top_at_300_°C_per_s": "1.4e+12", "log10_rate_constant_per_s": {"rev-vdW-DF2": [3.3, 4.9, 6.0], "r²SCAN+rVV10": [3.7, 5.2, 6.3], "optB88-vdW": [2.2, 3.9, 5.2], "RPBE": [0.4, 2.5, 4.0], "range": [3.3, 2.7, 2.3], "range_without_RPBE": [1.5, 1.3, 1.1]}}, "backward": {"rev-vdW-DF2_zero_point_change_to_the_top_eV": -0.02, "rev-vdW-DF2_prefactor_over_the_top_at_300_°C_per_s": "7.0e+11", "log10_rate_constant_per_s": {"rev-vdW-DF2": [-1.8, 0.6, 2.3], "r²SCAN+rVV10": [-4.0, -1.2, 0.8], "optB88-vdW": [-1.6, 0.7, 2.4], "RPBE": [-5.4, -2.4, -0.3], "range": [3.8, 3.1, 2.7], "range_without_RPBE": [2.4, 1.9, 1.6]}}, "from_the_gas": {"about": "Of an ideal gas that is trapped at every collision, and then either leaves or takes this step, on 15 sites a nm².", "collisions_per_site_and_s_at_10_Pa": [5200.0, 4700.0, 4300.0], "log10_chance_per_collision": {"rev-vdW-DF2": [0.0, -0.3, -1.0], "r²SCAN+rVV10": [0.0, 0.0, 0.0], "optB88-vdW": [0.0, 0.0, -0.3], "RPBE": [-20.3, -17.9, -16.1], "range": [20.3, 17.9, 16.1], "range_without_RPBE": [0.0, 0.3, 1.0]}}}, "in_rev-vdW-DF2": {"apart": {"Al(CH3CH(CH2)CH3)2(dmap)*": "O to 1 Al", "Al(CH3CH(CH2)CH3)(dmap)*": "Al to 1 Al and 1 Cu; O to 1 Al", "CH3CH(CH2)CH3*": "C to 1 Al"}, "along_the_path": {"before": {"eV_against_the_top_on_the_structures_mesh": -0.73, "parting_Al1–C2_Å": 1.98, "bonded": "O to 1 Al"}, "top": {"eV_against_the_top_on_the_structures_mesh": 0.0, "parting_Al1–C2_Å": 2.35, "bonded": "Al to 1 Al and 1 Cu; C to 1 Al; O to 1 Al"}, "after": {"eV_against_the_top_on_the_structures_mesh": -0.97, "parting_Al1–C2_Å": 3.46, "bonded": "Al to 1 Al and 1 Cu; C to 1 Al; O to 1 Al"}}, "at_the_top": {"bonds_to_the_slab_Å": {"Al1–Cu(s)": [2.73], "Al1–Al(s)": [3.03], "C2–Al(s)": [2.28], "O34–Al(s)": [1.84]}, "own_bonds_Å": {"Al1–C2": 2.35, "C2–C5": 1.53, "C5–C7": 1.53, "C5–C11": 1.53, "Al1–C15": 2.0, "C15–C18": 1.54, "C18–C20": 1.53, "C18–C24": 1.53, "C28–C32": 1.52, "Al1–O34": 1.95, "C32–O34": 1.45, "C32–C35": 1.53, "Al1–N38": 2.16, "C35–N38": 1.5, "N38–C39": 1.49, "N38–C43": 1.49}, "bader_charge_e": -0.42, "bader_charges_e": {"Al1": 2.11, "C2": -0.75, "C5": 0.08, "C7": 0.02, "C11": 0.03, "C15": -0.64, "C18": 0.08, "C20": 0.01, "C24": 0.02, "C28": 0.02, "C32": 0.46, "O34": -1.44, "C35": 0.27, "N38": -1.09, "C39": 0.27, "C43": 0.29}, "work_function_eV": {"clean": 4.58, "with_it": 3.52}, "d_band_centre_of_the_bonded_atoms_when_clean_eV": -3.3, "largest_move_of_a_slab_atom_Å": 0.18, "wavenumbers_cm-1": "382i 35 43 46 58 59 69 84 92 98 119 129 135 146 162 166 177 183 193 210 220 246 258 265 268 278 291 297 303 335 358 373 383 387 397 412 425 442 459 462 517 581 612 643 667 783 794 807 839 867 892 893 907 912 931 931 934 941 944 962 990 1005 1035 1046 1067 1081 1083 1103 1142 1150 1157 1161 1162 1171 1184 1218 1272 1286 1287 1298 1299 1300 1312 1337 1339 1340 1350 1358 1364 1368 1390 1393 1411 1421 1425 1427 1430 1431 1434 1436 1441 1442 1445 1447 1452 1453 1460 1461 2804 2842 2855 2863 2898 2907 2910 2918 2920 2925 2932 2935 2942 2946 2960 2966 2980 2983 2987 2987 2991 2993 3002 3006 3008 3008 3030 3034 3067 3085", "structure_Å": "Al1 0.00 0.00 2.30; C2 -0.23 2.32 2.07; H3 0.80 2.33 1.68; H4 -1.02 1.84 1.47; C5 -0.69 3.42 3.04; H6 -0.44 4.40 2.60; C7 -2.22 3.39 3.18; H8 -2.57 4.22 3.81; H9 -2.56 2.45 3.65; H10 -2.72 3.48 2.21; C11 -0.03 3.37 4.42; H12 -0.26 2.43 4.94; H13 1.07 3.48 4.35; H14 -0.39 4.20 5.04; C15 -1.48 -0.37 3.60; H16 -1.12 -1.00 4.43; H17 -1.72 0.60 4.06; C18 -2.78 -1.02 3.07; H19 -3.00 -0.62 2.05; C20 -2.63 -2.53 2.94; H21 -1.83 -2.82 2.25; H22 -3.56 -3.00 2.58; H23 -2.40 -2.98 3.93; C24 -3.99 -0.68 3.95; H25 -3.84 -1.06 4.97; H26 -4.14 0.41 4.01; H27 -4.91 -1.13 3.55; C28 0.97 -3.35 3.57; H29 0.44 -4.16 3.05; H30 1.74 -3.80 4.21; H31 0.24 -2.82 4.20; C32 1.61 -2.44 2.53; H33 2.22 -3.07 1.85; O34 0.61 -1.76 1.74; C35 2.55 -1.33 3.02; H36 3.17 -1.03 2.16; H37 3.22 -1.68 3.82; N38 1.81 -0.10 3.47; C39 2.71 1.07 3.28; H40 2.93 1.21 2.21; H41 2.23 1.97 3.67; H42 3.67 0.90 3.81; C43 1.50 -0.19 4.92; H44 0.91 0.68 5.23; H45 2.44 -0.21 5.50; H46 0.94 -1.10 5.13; Cu(s) -0.38 0.40 -0.37; Al(s) 0.15 -1.93 -0.03; Al(s) -0.34 3.12 -0.06"}}, "notes": ["Whatever has over nine atoms other than H is in a wider cell than the rest. Each energy is taken against its own cell's clean slab.", "No barrier was sought between the gas and its adsorbed state."], "run_times": ["a search for a fragment's poses with the learned potential PET-MAD (142 atoms): 1,467 s on 16 vCPUs (AMD EPYC).", "a search for a step's saddles with the learned potential PET-MAD (142 atoms): 2,034 s on 16 vCPUs (Intel Xeon).", "rev-vdW-DF2 search for a saddle and its ends in our DFT code, with the learned potential PET-MAD choosing the steps, 2 runs (142 atoms): 920 to 1,844 s each on 16 vCPUs (AMD EPYC).", "rev-vdW-DF2 relaxation of a slab in our DFT code (96 atoms): 142 s on 16 vCPUs (Intel Xeon).", "rev-vdW-DF2 single point on a slab in our DFT code, with a search for lower electronic states, 3 runs (96 to 142 atoms): 40 to 656 s each on 16 vCPUs (Intel Xeon).", "r²SCAN+rVV10 single point on a slab in our DFT code, with a search for lower electronic states, 2 runs (96 to 142 atoms): 136 to 225 s each on 16 vCPUs (Intel Xeon).", "optB88-vdW single point on a slab in our DFT code, with a search for lower electronic states, 2 runs (96 to 142 atoms): 31 to 51 s each on 16 vCPUs (AMD EPYC).", "RPBE single point on a slab in our DFT code, with a search for lower electronic states, 2 runs (96 to 142 atoms): 27 to 62 s each on 16 vCPUs (AMD EPYC, Intel Xeon).", "searches for saddles and their ends with a learned potential, and not DFT (142 atoms): 24 s on one shared H100.", "rev-vdW-DF2 force constants of an adsorbate by finite differences in our DFT code, 8 runs (142 atoms): 739 to 1,815 s each on 16 vCPUs (AMD EPYC, Intel Xeon)."]}